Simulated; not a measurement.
{"series": "F atoms in place of O in amorphous In–Zn oxide (In:Zn = 1:2)", "what_changes": "the site, named by the metals about the O that was taken out", "about": "These values are gathered from the members' own records, and the series may have further members that aren't given here. A pair of members is compared in the methods that have both. The methods disagree on it if two put it in opposite orders, each by more than any stated margin, and it's otherwise too close to tell if one is within that margin. Signs are counted likewise. A percentage is null where the mean size is within the margin. Agreement between methods doesn't show that they're right.", "quantities": [{"quantity": "the formation energy at charge +1, in eV"}, {"quantity": "the Fermi level at which the ion at charge +1 would take two electrons and part into a neutral vacancy and a distant ion, from the conduction edge, in eV"}, {"quantity": "the energy of filling the same site's vacancy from ½F₂, from charge 0 to +1, with electrons at the conduction edge, in eV"}, {"quantity": "the energy of filling the same site's vacancy from ½F₂, from charge +2 to +1, with electrons at the conduction edge, in eV"}, {"quantity": "the level (+1/−1) from the conduction edge, in eV"}, {"quantity": "the barrier of the lowest hop found at charge +1 (F moves to another place), in eV", "methods_and_checks": ["Plane-wave PAW DFT in our DFT code, in periodic amorphous cells of about 72 metal atoms that a learned potential quenched and r²SCAN relaxed. r²SCAN found the structures, and the hybrids are single points there. DD-PBE0 has 1/ε∞ of exact exchange, and HISS is a double range-separated hybrid. Each site is an O that was chosen at random, apart from its cell's others. \"HSE06, relaxed\" is no single point, but has each structure converged again in HSE06. At each charge DFT relaxed starting structures about the site. Where a first round of those gave a form of the wanted sort, with an even number of electrons, a learned potential proposed more. The lowest form of that sort was taken, which needn't be the lowest in the cell. Where hops were searched, it then settled, step by step, into any lower minimum that it reaches with its charge kept, either over less than 0.2 eV or, if that minimum is no hop away, by a way no higher than its lowest hop. The film wasn't annealed about it. At +1 it's the ion F⁻ at the chosen O's site, or within 2.5 Å of it. At −1, r²SCAN searched for a form that traps two further electrons on metals, of which one lies within 4.2 Å of that site or of the ion. Where there is none, or the level (+1/−1) lies over the conduction edge, it's a shallow donor as far as this search shows, and any such trap is at most metastable. Its starts had the ion at or beside its site, so that form and level are for an ion that has had no time to diffuse away. Parting into a neutral vacancy and a distant ion is often lower, and is estimated apart, where both were calculated. That adds the vacancy's formation energy to that of the added ion that is its cell's lowest in r²SCAN, with no interaction or barrier. Charge 0 wasn't searched, since all three traps of one electron that we tested gave it to the band in a larger cell. A hop moves the defect by over 1.5 Å, or changes which anions are bonded to each other. It keeps its charge all the way, and in r²SCAN has a barrier back of at least 0.15 eV. Ways on which the charge leaves for a band weren't aimed at, and don't count. A move of under 2.5 Å counts only if the ion both loses a metal and gains one. Changing places with an O was hardly searched. A hop may only cross the void that it's in, and leaving that can take several times as much, so the lowest doesn't show how mobile it is. Its hops were aimed at places between the film's atoms. Most leave its own site vacant, though an O may move in. Those by way of a second vacancy, which may be far lower, weren't searched. A hop's barrier is r²SCAN's highest saddle over the start, with no zero-point energy or correction for images. Where it has several, those within 0.1 eV of that one were tested too, and some lower ones, as where its prefactor is large. Its rate adds the waiting time over any of them that lengthens the wait by a quarter or more in some method. An untested one may still be the slowest. A rate is along that one way, and counts no time in any minimum but the start. A hop's end may fall further. A single hop may be undone, so these aren't the activation energies of diffusion. A hop is a site's lowest of its sort in r²SCAN, even where the defect would sooner ionise. A site has no value where none of that sort was converged, and may have none where its search suggests a lower one, so those that have one needn't be typical. Nor has it one in a method in which the hop is shallow, with a filled level at its start or a counted saddle over the conduction edge or within 0.3 eV of it. Of a site's hops that end with the same sort of bonds among anions, only the lowest counts, and none does where a lower way was left unjoined. At 14 sites of seven such defects in two compositions, r²SCAN's search was repeated with about twice the starts and paths. Two, of F and Cl in an O's place, found lower starts and hadn't ended. Of the others' 14 lowest barriers, eight stayed within 0.05 eV, and six fell, by 3 to 23%, so a lower hop is often missed. Converged again in cells four times as large, in r²SCAN at the lower cutoff, 13 barriers moved by 0.06 eV (root mean square; 4% of their mean), and one of them by about 20%. Another, which moves 26 atoms, didn't converge there. At the same structures, 94 r²SCAN barriers, none of them O₂'s, differed in VASP by 0.05 eV (root mean square; 4% of their mean), and the oxide ion's by 9%. Against the RPA at the same structures, 131 barriers of F, Cl, N₂ and the oxide ion differed by 8% in r²SCAN, 4% in HSE06, 5% in DD-PBE0 and 14% in HISS (root mean squares, over their mean of 1.3 eV). These defects' prefactors weren't tested, and nor was the harmonic approximation. We know of no measured barrier or rate that is surely this defect's, so these values are unchecked."], "members": [{"member": "cell 1, site 154 (In2Zn2)", "note": "Its own metals are In2Zn.", "r²SCAN": 2.24, "HSE06": 2.21, "DD-PBE0": 2.22, "HISS": 2.27, "HSE06, relaxed": 2.22}, {"member": "cell 1, site 98 (In3Zn)", "note": "Its own metals are In3. Its defect led to a lower form of the cell.", "r²SCAN": 1.02, "HSE06": 1.03, "DD-PBE0": 1.03, "HSE06, relaxed": 1.01}, {"member": "cell 2, site 115 (In3Zn)", "note": "Its own metals are InZn.", "r²SCAN": 1.89, "HSE06": 1.9, "DD-PBE0": 1.9, "HISS": 2.05}, {"member": "cell 2, site 96 (In2Zn2)", "note": "Its own metals are InZn2. It starts from a lower form than the first search's, into which it settled.", "r²SCAN": 0.48, "HISS": 0.43}, {"member": "cell 3, site 80 (Zn4)", "note": "Its own metals are Zn3.", "r²SCAN": 0.65, "DD-PBE0": 0.63, "HISS": 0.66}, {"member": "cell 3, site 97 (In2Zn2)", "note": "Its own metals are In2Zn. Its defect led to a lower form of the cell. It starts from a lower form than the first search's, into which it settled.", "r²SCAN": 0.69, "HSE06": 0.76, "DD-PBE0": 0.75, "HISS": 0.81, "HSE06, relaxed": 0.76}, {"member": "cell 4, site 102 (Zn5)", "note": "Its own metals are Zn4. It starts from a lower form than the first search's, into which it settled.", "r²SCAN": 1.1, "HSE06": 1.03, "DD-PBE0": 1.04, "HISS": 1.06, "HSE06, relaxed": 1.04}, {"member": "cell 5, site 111 (InZn3)", "note": "Its own metals are InZn2.", "r²SCAN": 1.97, "HSE06": 2.01, "DD-PBE0": 2.01, "HISS": 2.14, "HSE06, relaxed": 2.02}, {"member": "cell 5, site 74 (InZn3)", "note": "Its own metals are InZn2. It starts from a lower form than the first search's, into which it settled.", "r²SCAN": 0.59, "HSE06": 0.59, "DD-PBE0": 0.59, "HSE06, relaxed": 0.61}, {"member": "cell 6, site 130 (Zn3)", "r²SCAN": 1.29, "HSE06": 1.45, "DD-PBE0": 1.46, "HISS": 1.83, "HSE06, relaxed": 1.37}, {"member": "cell 6, site 146 (In2Zn2)", "note": "Its own metals are InZn2.", "r²SCAN": 2.25, "HSE06": 2.4, "DD-PBE0": 2.4, "HISS": 2.47, "HSE06, relaxed": 2.39}, {"member": "cell 7, site 103 (In3Zn2)", "note": "Its own metals are In2Zn. It starts from a lower form than the first search's, into which it settled.", "r²SCAN": 1.35, "HSE06": 1.32, "DD-PBE0": 1.32, "HISS": 1.36, "HSE06, relaxed": 1.32}, {"member": "cell 7, site 140 (InZn2)", "note": "Its defect led to a lower form of the cell.", "r²SCAN": 0.46, "HSE06": 0.39, "DD-PBE0": 0.39, "HISS": 0.28, "HSE06, relaxed": 0.4}]}, {"quantity": "the formation energy at charge −1, in eV"}]}